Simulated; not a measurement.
{"formula": "Rb2MoBr6", "space_group": "Fm-3m", "property": "magnetocrystalline anisotropy and orbital moments", "method": {"name": "r²SCAN with spin–orbit coupling, by second variation with a local stand-in for r²SCAN's exchange–correlation kernel in the spins' response", "program": "dft", "known_error": "On insulators with first-row d³ or high-spin d⁵ ions in our tests, it missed the measured anisotropy by up to 0.35 meV per magnetic atom."}, "notes": ["These values belong to the calculated collinear order, which may well not be the real one, and another order would have others.", "The finest k-mesh has 1,000 points, with 159 empty bands and a smearing of 0.1 eV.", "By its cubic symmetry the crystal has no anisotropy of second order.", "The remaining notes are on the crystal's structure and ground state.", "r²SCAN+U+rVV10 can choose the wrong magnetic order, or give one to a crystal that really has none."], "caution": "Some of these results are doubtful; see the notes after them.", "structure": {"cell": {"a": 10.456}, "sites": [["Rb", "8c", 0.25, 0.25, 0.25], ["Mo", "4a", 0, 0, 0], ["Br", "24e", 0.2443, 0, 0]], "relaxed_in": "r²SCAN+U+rVV10 (U = 2.7 eV on Mo)", "starting_structure": "a calculated one from the Materials Project"}, "values": {"anisotropy_constant_MJ_per_m3": null}, "ground_state": {"method": "r²SCAN+U+rVV10", "program": "dft", "energy_above_hull_meV_per_atom": 3, "magnetic_order": "ferromagnetic", "kind_of_order_is_decided_in_this_method": false}, "notes_on_the_results": {"notes": ["The cell in which it was calculated lacks the crystal's cubic symmetry, so the constant below is only that cell's error, and isn't given as a value.", "None of the figures below is given as a value, since r²SCAN loses the gap that the crystal has in its ground state.", "Spin–orbit coupling is added to the collinear state by second variation. In r²SCAN the spin moments within atomic spheres are Mo 1.57 μB. This calculation leaves out the U, so its moments and gap differ from the ground state's. The net spin moment gives μ₀M = 0.08 T.", "The spins come out lying in the plane at right angles to [111]. Along [111] they cost 0.305 meV per magnetic atom more, so K = −0.171 MJ/m³, to within about 0.063 from the k-points and their smearing.", "Orbital moments within atomic spheres, in second variation, with the spins along [111] and then along [1 −1 0], and positive where parallel to the atom's spin: Mo −0.143 and −0.151 μB.", "The remaining notes are on the crystal's structure and ground state.", "The magnetic order is undecided, since the lowest states are too close to rank with confidence. The spins lie 7.4 Å or more apart and hardly couple, so they would be paramagnetic at all but the lowest temperatures.", "The gap depends on the order: in r²SCAN+U+rVV10 and on the same k-points, another state, with opposed spins and no net moment, has a gap that is 0.25 eV wider.", "The gap in r²SCAN+U+rVV10 may be too narrow, but a U on Mo or W can also open a gap in a crystal that is really a metal."]}, "run_times": {"this_property": ["r²SCAN single point with force-theorem magnetic anisotropy, 2 runs (9 atoms, spin-polarised): 88 s (4×4×4 k-mesh) and 98 s (5×5×5 k-mesh) on 4 vCPUs (Intel Xeon).", "r²SCAN single point with force-theorem magnetic anisotropy (9 atoms, 5×5×5 k-mesh, 10×10×10 k-mesh for the non-self-consistent bands, spin-polarised): 2.1 min on 16 vCPUs (Intel Xeon).", "pymatgen, Ewald sums of magnetic dipoles: 1 s on 4 vCPUs (AMD EPYC).", "Together these used 46 vCPU-minutes."]}}